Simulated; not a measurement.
{"formula": "CuIn3P2Te2", "space_group": "P-4m2", "property": "point defect", "of": {"defect": "C on P's site"}, "method": {"name": "HSE06 supercell at one k-point, with the atoms held where r²SCAN+rVV10 left them after a search in PBEsol, and corrected for its size", "program": "VASP 6.6.1, with our DFT code for the band gap and the permittivities, and pydefect 0.10.1 for the correction", "known_error": "Only two deep acceptors' levels were checked, which were 0.06 and 0.13 eV deeper than measured."}, "notes": ["Only the nearest neighbours are listed, so longer bonds may be left out.", "A shallow level's depth isn't the hybrid's own, since the model takes its mass and permittivity from the study in r²SCAN.", "The remaining notes are on the crystal's structure and ground state.", "The ground state's two gaps alone don't show whether spin–orbit coupling has inverted the bands.", "r²SCAN+rVV10 puts Cu's and Ag's filled d levels too high, so such a compound's gap is typically 0.6 to 1.1 eV too narrow, and can close.", "With spin–orbit coupling a gap in r²SCAN+rVV10 is usually too narrow, unless the bands are inverted, so it needn't be nearer the real one than the gap without."], "caution": "Some of these results are doubtful; see the notes after them.", "values": {"host_band_gap_eV": 0.8, "stable_charges": [0, -1], "transition_levels": [{"charges": "0/-1", "above_valence_band_eV": 0.04, "below_conduction_band_eV": 0.76, "kind": "shallow acceptor"}]}, "structure": {"cell": {"a": 4.262, "c": 12.137}, "sites": [["Cu", "1a", 0, 0, 0], ["In", "1d", 0, 0, 0.5], ["In", "2f", 0.5, 0.5, 0.2639], ["P", "2g", 0, 0.5, 0.3817], ["Te", "2g", 0, 0.5, 0.8845]], "relaxed_in": "r²SCAN+rVV10", "starting_structure": "a calculated one, made by putting other elements into a structure from the Materials Project or the Crystallography Open Database and relaxing it with the learned potential PET-OMat"}, "ground_state": {"method": "r²SCAN+rVV10", "program": "our DFT code", "energy_above_hull_meV_per_atom": 12, "magnetic_order": "none"}, "notes_on_the_results": {"notes": ["Charges from +1 to −1 were calculated, in a supercell of 48 atoms whose images lie 9.5 Å apart. There, at one mean-value k-point, away from Γ, VASP relaxed ten defect structures with PBEsol, and then, with r²SCAN+rVV10, the best at each charge that the defect held. A relaxation stops, often at its first step in the second functional, once it is predicted to gain under 4 meV more in the first or 8 meV in the second, and that gain is counted. One that runs out of steps may have up to 50 meV left. The size correction (after Kumagai and Oba) uses a static permittivity of 12.0 to 12.2 by axis, from our DFT code's perturbation theory with r²SCAN. That functional gives this crystal a direct gap of only 0.32 eV, so the permittivity is a rough one, from a coarse k-mesh that avoids the points of high symmetry.", "VASP then ran HSE06 on two of the defect's structures and on the perfect cell, with the atoms held. Those are the states that were stable in r²SCAN or might become so, and the hybrid hasn't tested any other charge. The valence-band top is the perfect cell's highest level, moved by r²SCAN's step from its k-point to the true top, and the gap of 0.8 eV is HSE06's by our DFT code. These values leave out spin–orbit coupling, which narrows the ground state's gap by 0.12 eV.", "As the Fermi level rises through the gap, the defect's charge goes from 0 to −1. (0/−1) is shallow: no deeper state of its hole was found, and a hydrogen-like model with a calculated band mass of 0.46 free-electron masses binds it by roughly 0.043 eV. No positive state was found to be stable in the gap.", "Counting from the valence-band top, the study from r²SCAN+rVV10's energies, in the same gap, has (0/−1) shallow, about 0.043 eV from the valence-band top by a hydrogen-like model.", "At a charge of −1, it has 4 In at 2.23 Å, where P had 4 In at 2.57 Å.", "In HSE06 some of the charge is in a band at a charge of 0, so that state is left out.", "These further numbers aren't settled. A state at a charge of 0 isn't counted, since some of the charge is in a band. If it is counted, then by HSE06's own states, at 0 and −1, (0/−1) lies 0.08 eV above the valence-band top. The energy of so spread a hole depends on the cell. At its one k-point, the perfect crystal's highest filled level lies 0.15 eV below the valence-band top, and the hole gains up to 0.10 eV by exchange with itself."]}, "run_times": {"this_property": ["Our DFT code, r²SCAN single point, 2 runs (8 atoms): 10 s (50 k-points) and 14 s (243 k-points) on 4 vCPUs (AMD EPYC).", "Our DFT code, r²SCAN single point with band energies, 4 runs (8 atoms): from 10 s (147 k-points, bands at 4 k-points) to 25 s (100 k-points, bands at 78 k-points) on 4 vCPUs (AMD EPYC), summing to 58 s.", "Our DFT code, HSE06 single point with band energies (8 atoms, 147 k-points, bands at 3 k-points): 2.2 min on 16 vCPUs (AMD EPYC).", "Our DFT code, HSE06 single point (8 atoms, 147 k-points): 69 s on 16 vCPUs (AMD EPYC).", "Our DFT code, r²SCAN DFPT permittivity and Born charges with their ground state (8 atoms, 36 k-points): 4.1 min on 4 vCPUs (AMD EPYC).", "Our DFT code, r²SCAN DFPT Γ-point phonons with their ground state (8 atoms, 36 k-points): 12 min on 4 vCPUs (AMD EPYC).", "pydefect, finite-size charge corrections, 10 runs: 2 to 3 s each on 4 vCPUs (AMD EPYC), summing to 27 s.", "Its runs, timed or not, include those on the perfect crystal, and the semilocal search for the defect's structures."]}}